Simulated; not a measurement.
{"film": "amorphous InGaZnO₄ (cooled at 3 K/ps)", "defect": "one added H", "method": "Plane-wave PAW DFT in VASP 6.6.1, with the potentials In_d, Ga_d_GW, Zn, O and H, at 450 eV, in a periodic amorphous cell of about 72 metal atoms, made self-consistent at the one k-point (¼, ¼, ¼). Each run begins with a rough one in PBEsol, which in a charged cell gives a BRMIX warning, as it starts from neutral atoms. Every run is a single point at a structure that r²SCAN relaxed in our DFT code, in a cell that a learned potential had quenched. A defect's structure is a minimum from a search about one site. It needn't be the lowest there, nor its charge the stable one. The cell has one defect for about 100 O, and a uniform background cancels any charge. Its O are matched to the perfect film's by the least movement, which also names any vacant site, and a distance from the defect is from the nearest of that site and its H. r²SCAN and LAK are meta-GGAs, and HSE06 is a screened hybrid. A quadrupole coupling, as NMR sees it, is C_Q = eQV_zz/h, where V_zz is the largest principal value in size of the electric field gradient at the nucleus, with the atoms at rest and no spin. η is that tensor's asymmetry, from 0 to 1, and near 1 the sign of C_Q means little. Q is 2.85783 for ²H, −25.58 for ¹⁷O, 772 for ¹¹⁵In, 107 for ⁷¹Ga and 122 for ⁶⁷Zn, in mb (Pyykkö, Mol. Phys. 116, 1328, 2018), the last good to 8%. The cores are frozen, so their polarisation is left out. The atoms described are any H, any hydroxyl's O, the nearest metal to any H on metal and, where electrons are trapped, the nearby metal or pair of metals whose spheres gain most s electrons in r²SCAN. Beside an H, those must also match the metals that hold the electrons in our DFT code. If that leaves no O or no metal, the most changed one is added, which is that within 4 Å whose 1s level the defect moves most, up or down. In, Ga and Zn count as bonded to O within 2.65, 2.35 and 2.5 Å, and to H within 2.45, 2.2 and 2.25, and H to O within 1.3.", "film's_making": "The film is modelled by 8 cubic, periodic and stoichiometric cells of 168 atoms, with no surface and no hydrogen of their own. A learned potential cooled each from a melt, at 3 K/ps from 1,900 to 700 K, at no pressure. r²SCAN relaxed the cells to zero pressure, though a cube keeps a shear stress of about 1 GPa, and aged them: it put a vacancy (neutral, and +2) or a proton at each O, or a hydride beside each metal atom, relaxed, undid that and relaxed again, and kept any form that was over 0.04 eV lower with no O–O or metal–metal bond. A wider search can still find lower ones. A sputtered or ALD film isn't made so, and its structure may differ.", "known_errors": "Against PySCF's r²SCAN with all electrons in 11 small molecules, the gradients at In, Ga and Zn were on average 10 to 12% too small with the usual potentials, and 2 to 4% with semicore ones, which free the next s and p shells. With either they were about 4% too small at O, and 3% too large at H. In four cells of amorphous InGaZnO₄, semicore potentials raised In's by 10%, Ga's by 9% and Zn's by 4%. No value here is corrected for that. In five defects' cells with the usual potentials, a cutoff of 600 eV or four k-points moved an element's in r²SCAN by under 1% on average. No larger cell was tried, and no second code has repeated a film.", "lab_check": "Against seven measured couplings of Zn, Ga and O in crystalline oxides and hydroxides, r²SCAN's median miss was 20%, which misses our bar of 15%, LAK's 20% and HSE06's 18%. r²SCAN's were 20 to 26% too small at three Ga, 43% at the one Zn, and up to 17% too large at three O. With semicore potentials, which we tried afterwards, its median miss was 18%. We found none at In or H, or in a film.", "series": "Quadrupole couplings: added H atoms in amorphous InGaZnO₄ (cooled at 3 K/ps)", "cell": {"name": "cell 6, site 120", "atoms_with_no_defect": "In24 Ga24 Zn24 O96", "side_Å": 12.9, "film's_density_g/cm³": 5.88}, "charge": "−1", "hydrogen_is": "a hydroxyl", "atoms_within_4_Å_of_the_defect_or_described_below,_by_their_numbers_in_this_cell,_xyz_in_Å": "H 168: 0.00 0.00 0.00; O 118: -0.75 0.16 0.65; O 82: 1.01 -0.99 -0.85; Ga 27: -2.39 0.31 -0.17; Zn 61: 0.03 1.25 2.09; O 120: 1.96 1.01 1.11; In 11: -0.64 -2.30 -0.89; In 5: 2.51 -1.12 0.74; O 108: -2.42 -1.03 -1.47; Ga 32: 1.39 -1.05 -2.82; O 134: 0.87 -2.24 2.31; O 140: 0.13 0.37 -3.37; O 133: -1.96 -2.72 0.70; O 116: 0.82 3.13 -1.18; O 99: -0.63 3.15 1.45; O 127: -2.83 1.84 -1.03; In 3: 2.58 2.62 -0.18; O 86: -0.34 -2.24 -2.97; O 132: -0.12 0.03 3.85; Zn 71: -0.98 -2.92 2.34; O 150: -3.75 0.34 1.06; In 15: 5.07 2.92 0.73", "about_this_form": ["In r²SCAN this form's highest filled level lies over the conduction edge or within 0.3 eV of it, so in a larger cell the band may take its electrons.", "Its H is bonded as at charge +1, and metals nearby trap the two further electrons. Except in Ga-rich films with no In, such forms nearly always lie over their site's form at +1 in HSE06, even with the Fermi level at the conduction edge.", "The film doesn't go back once this defect is undone, so its changes include a lasting rearrangement."], "nuclei": [{"nucleus": "²H of atom 168", "is": "a hydroxyl's H", "neighbours_(and_how_many_O_each_metal_has)": "nearest O at 1.002 and 1.65 Å; its O has Ga at 1.83 Å (4 O), Zn at 1.97 Å (5 O)", "C_Q_MHz": {"r²SCAN": 0.184, "LAK": 0.181, "HSE06": 0.185}, "η": {"r²SCAN": 0.13, "LAK": 0.14, "HSE06": 0.13}}, {"nucleus": "¹⁷O of atom 118", "is": "a hydroxyl's O", "neighbours_(and_how_many_O_each_metal_has)": "Ga at 1.83 Å (4 O), Zn at 1.97 Å (5 O); H at 1.002 Å", "from_the_defect_Å": 1.0, "in_the_perfect_film": "Ga at 1.83 Å (4 O), Zn at 1.95 Å (5 O), In at 2.14 Å (5 O)", "moved_from_there_Å": 0.26, "in_the_perfect_film_in_r²SCAN": {"C_Q_MHz": 4.11, "η": 0.4}, "C_Q_MHz": {"r²SCAN": 5.93, "LAK": 5.74, "HSE06": 6.09}, "η": {"r²SCAN": 0.57, "LAK": 0.68, "HSE06": 0.56}}, {"nucleus": "¹¹⁵In of atom 15", "is": "a metal with a share of the trapped electrons", "neighbours": "O at 2.14, 2.20, 2.21, 2.24 and 2.65 Å; nearest metal In at 2.67 Å", "from_the_defect_Å": 5.9, "in_the_perfect_film": "O at 2.17, 2.18, 2.31, 2.31, 2.37, 2.50 and 2.52 Å; nearest metal Ga at 3.13 Å", "moved_from_there_Å": 0.61, "s_electrons_gained_in_r²SCAN": 0.2, "in_the_perfect_film_in_r²SCAN": {"C_Q_MHz": -191, "η": 0.72}, "C_Q_MHz": {"r²SCAN": 149, "LAK": -166, "HSE06": -177}, "η": {"r²SCAN": 0.99, "LAK": 0.85, "HSE06": 0.83}}, {"nucleus": "¹¹⁵In of atom 3", "is": "a metal with a share of the trapped electrons", "neighbours": "O at 2.09, 2.15, 2.29 and 2.33 Å; nearest metal In at 2.67 Å", "from_the_defect_Å": 3.69, "in_the_perfect_film": "O at 2.05, 2.11, 2.14, 2.14 and 2.37 Å; nearest metal Ga at 3.15 Å", "moved_from_there_Å": 2.46, "s_electrons_gained_in_r²SCAN": 0.15, "in_the_perfect_film_in_r²SCAN": {"C_Q_MHz": -259, "η": 0.7}, "C_Q_MHz": {"r²SCAN": 367, "LAK": 368, "HSE06": 390}, "η": {"r²SCAN": 0.74, "LAK": 0.78, "HSE06": 0.78}}], "other_atoms_within_4_Å": {"columns": "the atom (and its neighbours), its distance from the defect in Å, C_Q in MHz in the perfect film in r²SCAN, the same here in r²SCAN, LAK and HSE06, and η here in r²SCAN", "rows": ["O 82 (In2Ga, was In3Ga) 1.65 2.55 4.62 4.34 4.83 0.12", "Ga 27 (4 O) 2.41 10.6 11.1 11.1 11.7 0.99", "Zn 61 (5 O) 2.44 17.6 -18.9 -19.1 -18.9 0.78", "O 120 (In2GaZn, was In2Ga) 2.47 3.82 1.73 1.56 1.73 0.86", "In 11 (5 O) 2.55 -229 -195 -193 -207 0.50", "In 5 (6 O, was 5 O) 2.85 -248 -190 -189 -203 0.77", "O 108 (In2Ga2) 3.01 2.58 2.67 2.53 2.75 0.70", "Ga 32 (6 O) 3.31 13.5 9.8 9.8 10.1 0.29", "O 134 (In2GaZn, was InGaZn) 3.33 -2.67 -2.42 -2.35 -2.48 0.34", "O 140 (InGa2, was In2Ga2) 3.39 -2.16 5.22 4.89 5.41 0.42", "O 133 (InGaZn) 3.42 5.12 5.22 4.96 5.36 0.25", "O 116 (InGa2) 3.44 5.48 4.58 4.24 4.69 0.56", "O 99 (InGaZn2) 3.52 -3.44 -2.97 -2.84 -3.10 0.89", "O 127 (InGaZn) 3.53 3.41 3.57 3.38 3.68 0.54", "O 86 (In3Ga) 3.73 2.06 -2.05 -1.86 -2.19 0.84", "O 132 (Ga2Zn) 3.85 -5.32 -5.34 -5.05 -5.55 0.98", "Zn 71 (4 O) 3.87 25.3 23.9 24.2 24.5 0.90", "O 150 (InGa2) 3.91 -4.15 -4.11 -3.83 -4.30 0.99"]}, "run_times": ["r²SCAN ground state, with core levels and field gradients, in VASP, 2 runs (168 to 169 atoms): 777 to 799 s each on 16 vCPUs (AMD EPYC).", "LAK ground state, with core levels and field gradients, in VASP (169 atoms): 792 s on 16 vCPUs (AMD EPYC).", "HSE06 ground state, with core levels and field gradients, in VASP (169 atoms): 2,789 s on 16 vCPUs (AMD EPYC)."]}